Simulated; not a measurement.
{"formula": "Sr3InP3", "space_group": "Cmce", "property": "Bader charges", "method": {"name": "r²SCAN+rVV10, with Bader's analysis of the density", "program": "our DFT code", "known_error": "In our tests on over 100 crystals, our DFT code's and VASP's mean charges of an element differed by 0.01 e in the median, and by about 0.3 e at most, in perchlorates, where our DFT code's match a calculation with all the electrons."}, "notes": ["Sites are numbered by element in the order of the structure's list, and are given only where an element's atoms differ by 0.05 e or more.", "A Bader charge is not an oxidation state: in a salt it's usually smaller, and in an alloy it also counts how the atoms share the space.", "Our own script averages the atoms' charges, and gives any maximum of the density on a bond between two like atoms of a non-metal or metalloid to those atoms."], "caution": "The crystal's structure or ground state is in some doubt; see the notes after the results.", "values": {"mean_charges_e": {"Sr": 1.44, "In": 0.69, "P": -1.67}, "charges_of_unlike_sites_e": {"P1": -1.56, "P2": -1.73}, "mean_basin_volumes_Å3": {"Sr": 20.7, "In": 19.1, "P": 39.0}}, "structure": {"cell": {"a": 18.961, "b": 6.71, "c": 12.452}, "sites": [["Sr", "8f", 0, 0.1669, 0.1493], ["Sr", "16g", 0.178, 0.1771, 0.8681], ["In", "8d", 0.4111, 0, 0], ["P", "8f", 0, 0.2199, 0.3934], ["P", "16g", 0.1613, 0.2229, 0.6235]], "relaxed_in": "r²SCAN+rVV10", "starting_structure": "a guess, made by putting other elements into another crystal's structure, and relaxing or resizing it with learned potentials"}, "ground_state": {"method": "r²SCAN+rVV10", "program": "our DFT code", "energy_above_hull_meV_per_atom": 48, "magnetic_order": "none"}, "notes_on_the_results": {"notes": ["The remaining notes are on the crystal's structure and ground state.", "The crystal lies 48 meV per atom above another structure of this formula, a measured one (COD 7222864) in space group Pnma.", "At its size, the gap in r²SCAN+rVV10 is typically 20 to 40% too narrow, by our tests, and can be under half the real one."]}, "run_times": {"this_property": ["Our DFT code, r²SCAN+rVV10 single point with Bader charges (28 atoms, 48 k-points): 24 s on 16 vCPUs (AMD EPYC)."]}}